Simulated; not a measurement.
{"formula": "Ta5Nb2Mn", "space_group": "Pbam", "property": "Bader charges", "method": {"name": "r²SCAN, with Bader's analysis of the density", "program": "our DFT code", "known_error": "In our tests on over 100 crystals, our DFT code's and VASP's mean charges of an element differed by 0.01 e in the median, and by about 0.3 e at most, in perchlorates, where our DFT code's match a calculation with all the electrons."}, "notes": ["Sites are numbered by element in the order of the structure's list, and are given only where an element's atoms differ by 0.05 e or more.", "A Bader charge is not an oxidation state: in a salt it's usually smaller, and in an alloy it also counts how the atoms share the space.", "Our own script averages the atoms' charges, and gives any maximum of the density on a bond between two like atoms of a non-metal or metalloid to those atoms.", "Electrons between the atoms, as in an electride, count as an atom's unless the density has a maximum there.", "The values leave out spin–orbit coupling.", "The remaining notes are on the crystal's structure and ground state.", "r²SCAN can give a metal moments that are too large, or that the real one lacks, and can choose the wrong order."], "caution": "The crystal's structure or ground state is in some doubt; see the notes after the results.", "structure": {"cell": {"a": 6.502, "b": 13.031, "c": 3.304}, "sites": [["Ta", "2a", 0, 0, 0], ["Ta", "4g", 0.0058, 0.2508, 0], ["Ta", "4h", 0.2447, 0.6235, 0.5], ["Nb", "4h", 0.2531, 0.3758, 0.5], ["Mn", "2c", 0, 0.5, 0]], "relaxed_in": "r²SCAN", "starting_structure": "a calculated one from the Alexandria database"}, "values": {"mean_charges_e": {"Ta": -0.02, "Nb": 0.23, "Mn": -0.35}, "charges_of_unlike_sites_e": {"Ta1": -0.08, "Ta2": -0.05, "Ta3": 0.03}, "mean_basin_volumes_Å3": {"Ta": 18.1, "Nb": 16.8, "Mn": 15.6}}, "ground_state": {"method": "r²SCAN", "program": "our DFT code", "energy_above_hull_meV_per_atom": 69, "magnetic_order": "antiferromagnetic"}, "notes_on_the_results": {"notes": ["The remaining notes are on the crystal's structure and ground state.", "In its magnetic order, a distortion shifts atoms by up to 0.02 Å, which is averaged out in the structure that is given."]}, "run_times": {"this_property": ["Our DFT code, r²SCAN single point with Bader charges (32 atoms, 162 k-points, spin-polarised): 15 min on 16 vCPUs (Intel Xeon)."]}}